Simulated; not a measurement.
{"formula": "SrHfS3", "space_group": "C2/m", "property": "elastic stiffness", "method": {"name": "r²SCAN, from the stresses under strains of about 1% with the atoms relaxed, at 0 K", "program": "dft", "known_error": "In our tests of r²SCAN on semiconductors and insulators without moments, the bulk modulus was typically 6% from the measured one (167 crystals), and the shear modulus 4%, mostly too high (57)."}, "notes": ["The constants are the independent ones, in Voigt's notation, with x along a and y in the plane of a and b.", "The first three moduli are a polycrystal's, as Hill's means of Reuss's and Voigt's bounds, and they give the sound speeds and the Debye temperature. The hydrostatic bulk modulus is a single crystal's, in the limit of zero pressure. The minimum conductivity is Cahill's estimate of what vibrations alone would carry in the same solid fully disordered, at high temperature, and isn't the crystal's.", "An elastically stable crystal can still have unstable vibrations.", "The values leave out spin–orbit coupling.", "The remaining notes are on the crystal's structure and ground state.", "The gap in r²SCAN is typically 20 to 30% too narrow, by our tests."], "caution": "The crystal's structure or ground state is in some doubt; see the notes after the results.", "structure": {"cell": {"a": 15.053, "b": 3.783, "c": 8.58, "beta": 93.17}, "sites": [["Sr", "4i", 0.1065, 0, 0.4077], ["Hf", "4i", 0.3167, 0, 0.1611], ["S", "4i", 0.1498, 0, 0.0258], ["S", "4i", 0.2487, 0, 0.6739], ["S", "4i", 0.4537, 0, 0.3218]], "relaxed_in": "r²SCAN", "starting_structure": "a calculated one from the Alexandria database"}, "values": {"bulk_modulus_GPa": 47.2, "shear_modulus_GPa": 29.3, "young_modulus_GPa": 72.9, "poisson_ratio": 0.24, "elastically_stable": true, "elastic_constants_GPa": {"C11": 82.4, "C12": 29.0, "C13": 38.7, "C22": 134, "C23": 28.9, "C33": 76.2, "C44": 36.3, "C55": 30.3, "C66": 32.4, "C15": 11.0, "C25": 7.5, "C35": 27.9, "C46": 0.1}, "density_g_per_cm3": 4.93, "hydrostatic_bulk_modulus_GPa": 40.5, "bulk_modulus_bounds_GPa": [40.5, 53.9], "shear_modulus_bounds_GPa": [25.8, 32.8], "universal_anisotropy_index": 1.7, "bulk_over_shear_modulus": 1.61, "young_moduli_along_x_y_z_GPa": [60.7, 119, 38.8], "linear_compressibilities_along_x_y_z_per_TPa": [6.1, 3.93, 14.6], "longitudinal_sound_speed_km_per_s": 4.18, "transverse_sound_speed_km_per_s": 2.44, "mean_sound_speed_km_per_s": 2.71, "debye_temperature_K": 278, "minimum_lattice_thermal_conductivity_W_per_m_K": 0.6}, "ground_state": {"method": "r²SCAN", "program": "dft", "energy_above_hull_meV_per_atom": 60, "magnetic_order": "none"}, "notes_on_the_results": {"notes": ["The remaining notes are on the crystal's structure and ground state.", "The crystal lies 60 meV per atom above another structure of this formula, one from OQMD in space group Pnma."]}, "run_times": {"this_property": ["r²SCAN relaxation in a fixed cell for the elastic constants, 9 runs (10 atoms, 80 k-points): from 11 s (3 steps) to 26 s (6 steps) on 16 vCPUs (Intel Xeon), summing to 2.6 min."]}}